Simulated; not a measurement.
{"formula": "MnO", "space_group": "Fm-3m", "property": "the optical frequencies, with the atoms that move in each", "method": {"name": "lattice dynamics at Γ, starting from the crystal as relaxed in SCAN", "program": "VASP 6.6.1", "run_in": "SCAN", "as_run": ["VASP calculated the vibrations at Γ from displacements in SCAN, for the relaxed crystal, in its magnetic order and averaged over that order's domains."], "in_general": "The harmonic frequencies at the zone centre of the primitive cell are calculated in the ground state's own method and magnetic order, for a metal or an insulator. They leave out the longitudinal shift, anharmonicity and the rest of the zone, so they can't show that a crystal is stable. Against 15 or more crystals' measurements, r²SCAN's and HSE06's highest frequency was typically 2 or 3% off, more if soft. Our DFT code gives the force constants, or VASP the forces on displaced atoms, from which our own scripts take them. The scripts impose the crystal's symmetry and the acoustic sum rule, and find the modes."}, "notes": ["VASP calculated the vibrations at Γ from displacements in SCAN, for the relaxed crystal, in its magnetic order and averaged over that order's domains."], "structure": {"cell": {"a": 4.408}, "sites": [["Mn", "4a", 0, 0, 0], ["O", "4b", 0.5, 0.5, 0.5]], "relaxed_in": "SCAN", "starting_structure": "a measured one from the Crystallography Open Database"}, "values": {"lowest_optical_vibration_at_Γ_in_cm⁻¹": 245, "highest_vibration_at_Γ_without_the_longitudinal_shift_in_cm⁻¹": 245}, "notes_on_the_results": {"notes": ["Optical vibrations at Γ in cm⁻¹: 245 (×3). Its kinetic energy is 77% O and 23% Mn. In a polar crystal these are the transverse frequencies.", "Each element's frequency in cm⁻¹, if one of its atoms moved in every primitive cell, all in step, with the other atoms held, as a root mean square over sites and directions: Mn 116 and O 215. That leaves out the forces between an atom and its own copies, the nearest 3.1 Å away, so an atom that moved alone could be far faster. The root mean square of all the frequencies at Γ, with the three acoustic ones as zero, is 173 cm⁻¹."]}, "run_times": {"this_calculation": ["VASP, SCAN forces in one displaced cell for Γ phonons, 4 runs (4 atoms, 432 k-points, spin-polarised): 2.6 to 4.1 min each on 16 vCPUs (AMD EPYC), summing to 12 min."]}}